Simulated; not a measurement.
{"formula": "W2Fe5AlB2", "space_group": "P4/mbm", "property": "altermagnetism and spin splitting", "method": {"name": "r²SCAN", "program": "dft", "known_error": "Its classing of a given order agreed with a second analysis for all 137 antiferromagnets in our tests, so it is as sure as the calculated order and structure."}, "notes": ["The values leave out spin–orbit coupling.", "The remaining notes are on the crystal's structure and ground state.", "r²SCAN puts the magnetic metals Cr, Fe and Co too low in energy beside many of their compounds, so one that has been made can seem unstable, most of all where that element is among its competing phases."], "caution": "The crystal's structure or ground state is in some doubt; see the notes after the results.", "structure": {"cell": {"a": 8.634, "c": 2.799}, "sites": [["W", "4g", 0.1781, 0.6781, 0], ["Fe", "2c", 0, 0.5, 0.5], ["Fe", "8j", 0.0667, 0.2192, 0.5], ["Al", "2a", 0, 0, 0], ["B", "4g", 0.3781, 0.8781, 0]], "relaxed_in": "r²SCAN", "starting_structure": "a calculated one from the Alexandria database"}, "values": {"is_altermagnet": false, "largest_spin_moment_within_a_sphere_μB": 0.77}, "ground_state": {"method": "r²SCAN", "program": "dft", "energy_above_hull_meV_per_atom": 136, "magnetic_order": "antiferromagnetic"}, "notes_on_the_results": {"notes": ["In the calculated order, spins are opposed in all of the Fe2–Fe2 pairs at 2.61 Å and in all at 2.80 Å. An element's sites are numbered as they come in the structure. The real crystal's pattern can be another.", "It isn't an altermagnet, since a translation takes one spin's atoms to the other's, which makes the two spins' bands the same at every k-point. None of the orders that were searched is one.", "The remaining notes are on the crystal's structure and ground state.", "DFT often gives a metal weak moments that the real one lacks, so this one's may not be real."]}}